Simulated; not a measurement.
{"formula": "In4Sb3As", "space_group": "P-43m", "property": "core-level shift in X-ray photoemission", "of": {"line": "As 3d", "reference": "arsenic, in space group 166"}, "method": {"name": "r²SCAN without spin–orbit coupling, with a core electron taken out of one atom in a supercell of 32 atoms, and the valence electrons relaxed (ΔSCF). Our own script subtracts the reference crystal's result", "program": "VASP 6.6.1", "known_error": "In our tests on 43 lines of metals it missed the measured shifts by 0.3 eV on average, and Pd's and Pt's in intermetallics were about 0.6 too high."}, "notes": ["A positive shift is a higher binding energy than the reference's. The initial-state part is from the level's depth in the ground state, and the screening part is positive where the hole is screened less well than in the reference. Satellites, vibrations and surfaces are left out.", "The level's depth is from the crystal's own cell, and the screening part from two runs of the supercell with the same settings, with the hole and without. There the hole's atom is a species of its own, and the others may have softer PAW files.", "The reference was calculated at its measured structure."], "caution": "Some of these results are doubtful; see the notes after them.", "structure": {"cell": {"a": 6.413}, "sites": [["In", "4e", 0.2413, 0.2413, 0.2413], ["Sb", "3c", 0, 0.5, 0.5], ["As", "1a", 0, 0, 0]], "relaxed_in": "r²SCAN+rVV10", "starting_structure": "an ordered model of a disordered alloy, made by putting other elements into a structure from the Materials Project or the Crystallography Open Database and relaxing it with the learned potential PET-OMat"}, "values": {"binding_energy_from_the_fermi_level_eV": 40.41, "binding_energy_shift_eV": -1.29, "initial_state_part_eV": -1.18, "screening_part_eV": -0.11, "counted_from": "the Fermi level", "reference_counted_from": "the Fermi level"}, "ground_state": {"method": "r²SCAN+rVV10", "program": "our DFT code", "energy_above_hull_meV_per_atom": 15, "magnetic_order": "none"}, "notes_on_the_results": {"notes": ["The crystal has too few states at the Fermi level to take the hole's electron, so the supercell is left charged, with no correction for that. The energies may be too low by 0.1 to 0.3 eV.", "In the supercell of the reference, arsenic, the hole raises the Fermi level by 0.2 eV, so these energies may all be too low by up to that much.", "The remaining notes are on the crystal's structure and ground state.", "The ground state's bands, in r²SCAN+rVV10, touch or overlap only slightly, and that functional can close a real gap."]}, "run_times": {"this_property": ["VASP, r²SCAN ground state with its core levels, 2 runs: 33 s (2 atoms, 5,488 k-points) and 91 s (8 atoms, 500 k-points) on 16 vCPUs (AMD EPYC).", "VASP, r²SCAN ΔSCF core-level binding energy from a ground state and a core-hole run, 3 runs (32 atoms): from 2.0 min (3×3×3 k-mesh) to 2.6 min (28 k-points) on 16 vCPUs, summing to 7.0 min.", "Together these used 2.4 vCPU-hours.", "Its runs, timed or not, include those on its reference."]}}